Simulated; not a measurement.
{"material": "amorphous SiO₂/largely crystalline HfO₂ with an oxide layer of 75% La and 25% Ga", "family": "dipole layers between amorphous silica and largely crystalline hafnia", "design": {"dopant": "La", "codopant": "Ga", "share": 25}, "added_cations_1e14_per_cm2": {"Ga": 1.81, "La": 5.44}, "method": "Learned potentials made this structure. NEP89 quenched the two films, and PET-MAD relaxed them, and then, with every mass set to 25 u, melted the middle of the stack at 5000 K, held it at 3200 K for 4.5 ps, cooled it to 1400 K in 9 ps and then to 100 K, and relaxed it. r²SCAN at 500 eV (PAW, Γ point, dipole correction) then relaxed it for up to 12 steps, towards 0.12 eV/Å. Atoms tagged 0 stayed where the potentials put them, and those tagged 2 moved as one body. The undoped stacks' and crystalline oxides' values were calculated beforehand in the DFT code, with the same PAW files. A threshold shift is the vacuum step of a blank, which is the same stack with a layer of HfO₂, less this stack's.", "check_against_measurements": "This method missed its check: for six elements, differences between mean shifts were 0.32 V off, where 0.25 was allowed and predicting no change gives 0.44. That supports a large change's direction, and not its size. The other quantities are unchecked. No measured shift was compared for Ga.", "limits": "There is no silicon channel, gate metal or fixed charge, and the layer was put at the interface by hand. The potentials have no explicit long-range electrostatics. PET-MAD's energies favour large dipoles more than r²SCAN's do, so it probably exaggerates differences between layers. The slab's free faces can set its gap. The melt's height is fixed by an assumed volume for each oxide, which the added thickness mostly repeats.", "note": "This is one small glass. Its step scatters from glass to glass by 0.6 to 1.2 V, depending on the layer, so only the mean of many is a prediction. A state's shares are as the DFT code divides it among the atoms, and another division would give other shares.", "zero_of_the_shifts": "The blank only adds HfO₂ to HfO₂, which should shift nothing, yet its vacuum step lies 0.26 ± 0.05 V from that of the stack with no layer, for an unknown cause. So the zero of these shifts is unsure by about that much, and those from the blank were mostly more negative than the measured ones.", "threshold_shift_of_all_cells_V": {"mean": -0.557, "standard_error": 0.062, "cells": 128, "mean_from_the_stack_with_no_layer": -0.292}, "r2SCAN": {"vacuum_step_hafnia_less_silica_eV": 0.534, "slab_gap_eV": 3.875, "highest_filled_state_shares": {"O": 0.93, "Si": 0.0, "Hf": 0.03, "La": 0.04, "Ga": 0.0}, "lowest_empty_state_shares": {"O": 0.7, "Si": 0.29, "Hf": 0.01, "La": 0.01, "Ga": 0.0}, "threshold_shift_V": -1.502, "largest_force_left_eV_per_angstrom": 0.09, "dopants": {"Ga": {"effective_coordination_number": 3.95, "oxygen_bond_angstrom": 1.837, "share_of_its_oxygens_on_Si": 0.29, "share_of_its_oxygens_on_Hf": 0.43}, "La": {"effective_coordination_number": 5.03, "oxygen_bond_angstrom": 2.402, "share_of_its_oxygens_on_Si": 0.35, "share_of_its_oxygens_on_Hf": 0.57}}, "Si_O_Si_bridges": 41, "oxygens_on_one_Si": 13, "O_O_bonds": 0}, "structure_from_the_learned_potentials": {"cell_angstrom": [10.5, 10.5, 30.0], "elements": "O O O Si O O Si O O Si Si Si O O Si Si O Si O Si O Si Si Si O O Si O Si O O O Si Si O O Si O O Si O O Si O O O O O O O O O O Si O Si Si O O Si O O O O O O O O Si O O O O Hf Hf O O O O O O O O Hf Hf O O Hf O O O Hf O O O O Hf Hf O O O O Hf O Hf O O O Hf O Hf Hf O O O O O Hf Hf Hf O O O Hf Hf O O Hf O Hf O O O Hf O Hf O O O O Hf O Hf O O La O O O La O La O O O Ga Ga O La O O La O La", "tags": "01101111001111000100001000001101110101111011110100001100111001111000101021211221222121121211111111222211122221221211122112212211122222112112221111111111111111111111", "positions_angstrom": [[9.99, 1.163, 5.695], [5.611, 9.7, 10.94], [9.076, 5.208, 16.494], [6.334, 0.602, 7.485], [10.411, 8.258, 9.639], [8.914, 2.711, 12.49], [7.631, 2.479, 11.568], [1.421, 7.677, 11.76], [8.33, 4.993, 8.187], [7.31, 4.896, 9.452], [1.127, 2.573, 9.14], [4.456, 8.804, 10.196], [7.956, 8.776, 10.563], [0.502, 3.086, 10.459], [10.016, 8.405, 8.076], [2.273, 7.023, 7.305], [2.165, 5.665, 6.407], [7.79, 7.371, 11.421], [5.89, 4.426, 8.771], [10.462, 2.546, 6.484], [2.137, 4.033, 8.476], [7.879, 7.685, 6.262], [2.923, 4.606, 12.506], [8.198, 4.75, 6.571], [9.816, 9.944, 7.575], [5.176, 10.099, 6.933], [4.969, 8.501, 7.155], [7.59, 0.715, 6.466], [10.491, 8.616, 16.027], [7.223, 6.224, 10.352], [8.616, 7.689, 7.699], [1.446, 8.929, 16.812], [0.072, 5.689, 16.13], [0.184, 7.196, 10.838], [2.608, 6.528, 8.83], [7.668, 3.584, 10.374], [9.007, 10.452, 6.25], [4.021, 3.564, 13.044], [3.057, 4.77, 10.854], [7.097, 10.11, 10.388], [4.471, 1.017, 13.784], [3.49, 7.952, 6.71], [2.915, 7.558, 12.406], [9.355, 6.952, 11.697], [7.724, 0.902, 11.112], [10.19, 2.46, 17.11], [8.546, 9.016, 5.498], [0.036, 7.127, 15.365], [6.987, 0.029, 8.85], [0.841, 7.789, 7.354], [8.214, 6.169, 5.728], [1.482, 3.083, 6.123], [4.011, 7.604, 11.178], [4.721, 2.133, 12.657], [6.249, 7.796, 6.417], [5.566, 3.624, 7.372], [2.091, 5.309, 9.716], [2.271, 1.485, 9.311], [1.689, 0.906, 11.903], [2.477, 4.132, 6.891], [10.492, 2.224, 8.067], [0.015, 9.703, 14.818], [4.107, 1.639, 11.21], [3.185, 9.823, 10.161], [7.189, 2.542, 16.906], [5.664, 2.043, 7.685], [4.088, 3.887, 6.744], [4.992, 8.235, 8.744], [2.811, 0.805, 10.714], [6.736, 4.058, 6.324], [0.621, 5.745, 10.178], [9.41, 3.754, 6.141], [3.676, 0.409, 22.488], [9.044, 0.507, 20.344], [2.263, 5.665, 22.973], [2.501, 2.172, 20.84], [2.533, 9.187, 20.766], [8.884, 2.167, 24.453], [8.886, 9.163, 24.454], [2.872, 3.422, 18.641], [1.148, 0.416, 22.688], [6.399, 3.917, 22.688], [0.826, 9.166, 24.5], [3.943, 3.813, 20.313], [10.18, 0.415, 24.08], [2.629, 7.428, 18.85], [5.075, 9.141, 20.138], [2.264, 9.165, 22.973], [2.536, 5.575, 20.769], [8.885, 5.667, 24.455], [9.236, 9.008, 16.942], [9.31, 3.935, 20.479], [5.046, 5.632, 20.64], [7.961, 0.603, 18.672], [0.118, 7.853, 19.477], [7.686, 5.646, 20.877], [4.023, 7.433, 20.309], [6.619, 2.13, 19.047], [8.927, 7.41, 22.496], [3.634, 9.163, 24.446], [8.928, 0.411, 22.497], [0.825, 2.166, 24.501], [1.515, 9.248, 18.878], [7.718, 7.179, 18.771], [1.118, 5.954, 19.386], [6.4, 0.418, 22.688], [3.674, 3.913, 22.49], [1.146, 3.915, 22.685], [4.927, 7.415, 24.075], [8.03, 4.015, 18.903], [7.516, 9.167, 22.981], [2.262, 2.167, 22.973], [8.136, 9.209, 20.829], [6.073, 2.166, 24.501], [7.778, 2.163, 20.805], [5.098, 2.133, 20.593], [10.3, 2.158, 20.637], [4.927, 0.415, 24.073], [10.18, 3.915, 24.079], [1.296, 2.149, 19.193], [5.448, 3.875, 18.742], [1.149, 7.415, 22.687], [6.4, 7.417, 22.69], [0.365, 2.482, 12.431], [4.927, 3.915, 24.074], [6.074, 5.665, 24.502], [10.161, 5.767, 20.768], [6.462, 5.617, 19.2], [0.39, 4.04, 19.159], [7.514, 2.167, 22.98], [3.632, 2.164, 24.444], [3.634, 5.667, 24.445], [0.827, 5.664, 24.5], [10.179, 7.415, 24.079], [2.644, 0.476, 18.779], [8.873, 7.377, 20.367], [3.676, 7.411, 22.488], [6.899, 10.158, 15.647], [2.426, 1.886, 16.052], [8.924, 3.914, 22.497], [7.515, 5.666, 22.982], [6.074, 9.168, 24.501], [4.041, 0.389, 20.248], [0.156, 0.203, 19.166], [0.878, 4.588, 15.279], [4.464, 2.88, 16.626], [0.347, 1.805, 14.318], [4.852, 8.485, 16.032], [1.058, 5.99, 17.386], [2.135, 0.087, 14.53], [6.926, 7.623, 12.718], [3.412, 6.8, 16.521], [3.219, 8.691, 13.487], [5.272, 0.765, 18.464], [3.11, 6.095, 13.118], [8.667, 3.61, 17.188], [0.929, 2.862, 15.754], [1.468, 4.027, 12.79], [5.694, 9.194, 14.028], [5.123, 6.972, 18.479], [4.313, 4.896, 16.083], [8.799, 0.627, 16.023], [6.273, 2.534, 12.441], [6.364, 9.089, 17.801]]}, "structure_after_r2SCAN": {"cell_angstrom": [10.5, 10.5, 30.0], "elements": "O O O Si O O Si O O Si Si Si O O Si Si O Si O Si O Si Si Si O O Si O Si O O O Si Si O O Si O O Si O O Si O O O O O O O O O O Si O Si Si O O Si O O O O O O O O Si O O O O Hf Hf O O O O O O O O Hf Hf O O Hf O O O Hf O O O O Hf Hf O O O O Hf O Hf O O O Hf O Hf Hf O O O O O Hf Hf Hf O O O Hf Hf O O Hf O Hf O O O Hf O Hf O O O O Hf O Hf O O La O O O La O La O O O Ga Ga O La O O La O La", "tags": "01101111001111000100001000001101110101111011110100001100111001111000101021211221222121121211111111222211122221221211122112212211122222112112221111111111111111111111", "positions_angstrom": [[9.99, 1.163, 5.695], [5.617, 9.656, 10.944], [9.549, 5.071, 16.09], [6.334, 0.602, 7.485], [10.425, 8.274, 9.634], [8.933, 2.638, 12.5], [7.629, 2.524, 11.576], [1.474, 7.642, 11.738], [8.33, 4.993, 8.187], [7.31, 4.896, 9.452], [1.142, 2.567, 9.131], [4.457, 8.783, 10.196], [7.99, 8.816, 10.566], [0.512, 3.08, 10.44], [10.016, 8.405, 8.076], [2.273, 7.023, 7.305], [2.165, 5.665, 6.407], [7.829, 7.377, 11.382], [5.89, 4.426, 8.771], [10.462, 2.546, 6.484], [2.137, 4.033, 8.476], [7.879, 7.685, 6.262], [2.829, 4.611, 12.504], [8.198, 4.75, 6.571], [9.816, 9.944, 7.575], [5.176, 10.099, 6.933], [4.969, 8.501, 7.155], [7.59, 0.715, 6.466], [10.84, 8.555, 15.837], [7.25, 6.253, 10.299], [8.616, 7.689, 7.699], [1.794, 8.933, 16.604], [0.535, 5.674, 15.938], [0.214, 7.2, 10.829], [2.608, 6.528, 8.83], [7.733, 3.599, 10.357], [9.007, 10.452, 6.25], [3.832, 3.462, 13.013], [3.026, 4.763, 10.849], [7.082, 10.119, 10.394], [4.653, 1.028, 13.692], [3.49, 7.952, 6.71], [2.976, 7.532, 12.386], [9.383, 6.962, 11.676], [7.604, 0.934, 11.148], [10.602, 2.451, 17.016], [8.546, 9.016, 5.498], [0.472, 7.085, 15.125], [6.987, 0.029, 8.85], [0.841, 7.789, 7.354], [8.214, 6.169, 5.728], [1.482, 3.083, 6.123], [4.019, 7.544, 11.115], [4.744, 2.176, 12.577], [6.249, 7.796, 6.417], [5.566, 3.624, 7.372], [2.072, 5.308, 9.711], [2.305, 1.494, 9.255], [1.753, 0.958, 11.843], [2.477, 4.132, 6.891], [10.492, 2.224, 8.067], [0.292, 9.669, 14.646], [4.188, 1.638, 11.119], [3.207, 9.823, 10.134], [7.631, 2.496, 16.747], [5.664, 2.043, 7.685], [4.088, 3.887, 6.744], [4.992, 8.235, 8.744], [2.862, 0.823, 10.661], [6.736, 4.058, 6.324], [0.593, 5.754, 10.119], [9.41, 3.754, 6.141], [4.246, 0.347, 22.313], [9.577, 0.449, 20.164], [2.834, 5.604, 22.798], [3.051, 2.107, 20.66], [3.084, 9.12, 20.58], [9.454, 2.105, 24.278], [9.456, 9.101, 24.279], [3.418, 3.363, 18.471], [1.718, 0.354, 22.513], [6.97, 3.855, 22.513], [1.396, 9.105, 24.325], [4.489, 3.754, 20.157], [10.75, 0.353, 23.905], [3.129, 7.367, 18.65], [5.608, 9.068, 19.947], [2.834, 9.104, 22.799], [3.09, 5.533, 20.59], [9.455, 5.605, 24.28], [9.571, 8.877, 16.76], [9.854, 3.878, 20.301], [5.594, 5.576, 20.501], [8.477, 0.546, 18.489], [0.645, 7.853, 19.389], [8.229, 5.574, 20.707], [4.542, 7.359, 20.125], [7.128, 2.059, 18.896], [9.498, 7.348, 22.321], [4.204, 9.102, 24.271], [9.498, 0.349, 22.322], [1.396, 2.105, 24.326], [2.029, 9.19, 18.687], [8.24, 7.099, 18.607], [1.622, 5.925, 19.258], [6.97, 0.356, 22.513], [4.245, 3.851, 22.315], [1.717, 3.854, 22.51], [5.498, 7.354, 23.9], [8.571, 3.994, 18.714], [8.086, 9.105, 22.806], [2.832, 2.105, 22.798], [8.663, 9.158, 20.651], [6.644, 2.104, 24.326], [8.329, 2.114, 20.617], [5.643, 2.063, 20.438], [10.84, 2.094, 20.454], [5.497, 0.353, 23.899], [10.75, 3.853, 23.904], [1.83, 2.082, 19.027], [5.976, 3.808, 18.599], [1.719, 7.353, 22.512], [6.971, 7.355, 22.515], [0.399, 2.486, 12.425], [5.498, 3.854, 23.899], [6.644, 5.603, 24.327], [10.686, 5.718, 20.611], [6.984, 5.549, 19.051], [0.966, 3.996, 19.027], [8.084, 2.105, 22.805], [4.203, 2.102, 24.269], [4.205, 5.605, 24.27], [1.398, 5.603, 24.325], [10.75, 7.353, 23.904], [3.169, 0.401, 18.61], [9.392, 7.328, 20.206], [4.247, 7.35, 22.314], [7.237, 10.175, 15.498], [2.774, 1.816, 16.037], [9.495, 3.852, 22.322], [8.085, 5.605, 22.807], [6.644, 9.106, 24.326], [4.568, 0.319, 20.08], [0.675, 0.148, 18.974], [1.581, 4.615, 15.278], [4.909, 2.767, 16.519], [0.613, 1.87, 14.296], [5.186, 8.412, 15.912], [1.332, 6.082, 17.285], [2.389, 0.08, 14.513], [6.954, 7.577, 12.669], [3.855, 6.627, 16.36], [3.372, 8.678, 13.415], [5.779, 0.71, 18.304], [3.154, 6.075, 13.113], [9.096, 3.591, 16.988], [1.348, 2.88, 15.705], [1.312, 4.168, 12.708], [5.923, 9.226, 13.972], [5.619, 6.878, 18.312], [4.858, 4.788, 15.908], [9.178, 0.593, 15.964], [6.243, 2.759, 12.372], [6.843, 8.968, 17.653]]}, "run_times": ["melt and quench of 2 cells with the learned potential PET-MAD, 64 runs (164 atoms): 2,234 to 7,259 s each on 4 vCPUs (AMD EPYC, Intel Xeon).", "r²SCAN relaxation, 128 runs (164 atoms): 120 to 1,363 s each on 16 vCPUs (AMD EPYC, Intel Xeon).", "HSE06 single point, 4 runs (164 atoms): 431 to 812 s each on 16 vCPUs (AMD EPYC, Intel Xeon)."]}